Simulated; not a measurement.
{"formula": "KCN", "space_group": "Pmmn", "property": "cell", "units": {"volume": "Å³ per atom", "a": "Å", "b": "Å", "c": "Å"}, "notes": ["A calculated cell leaves out zero-point and thermal expansion, unless its method names them.", "The starting structure is a calculated one from the Materials Cloud three-dimensional crystals database, as copied in the data set Massive Atomic Diversity, with 6 atoms in the primitive cell.", "At room temperature it is cubic, with its CN ions oriented at random. This is the ordered orthorhombic form that it takes when cold.", "A method without structure_from relaxed the crystal itself. Its time sums all of its runs on this crystal, with any search of magnetic orders. A method with structure_from starts from that ground state, whose runs its time leaves out, and so does one with relaxed_again_from, which then relaxes the crystal by its own method. Runs on elements and free atoms, which many crystals share, are mostly left out too. Machines differ, so like runs' times can differ severalfold. K-points are counted before symmetry."], "calculated": {"learned potentials": [{"method": "MACE-MPA-0 (a learned potential that was trained on PBE), at its own relaxed structure and not DFT's", "program": "UPET 0.3.1; MACE 0.3.16; ASE 3.30", "calculation": "a look by learned potentials", "values": {"volume": 23.05}, "vCPU_hours": 0.35, "longest_run": "The learned potentials MACE-MPA-0, PET-MAD, PET-OMat and PET-OMATPES, relaxation in each (15 atoms): 42 s on 4 vCPUs (AMD EPYC)", "time_is_shared_with": ["PET-MAD", "PET-OMATPES", "PET-OMat"]}, {"method": "PET-MAD (a learned potential that was trained on r²SCAN), at its own relaxed structure and not DFT's", "program": "UPET 0.3.1; MACE 0.3.16; ASE 3.30", "calculation": "a look by learned potentials", "values": {"volume": 22.82}, "vCPU_hours": 0.35, "longest_run": "The learned potentials MACE-MPA-0, PET-MAD, PET-OMat and PET-OMATPES, relaxation in each (15 atoms): 42 s on 4 vCPUs (AMD EPYC)", "time_is_shared_with": ["PET-OMATPES", "PET-OMat", "MACE-MPA-0"]}, {"method": "PET-OMat (a learned potential that was trained on PBE), at its own relaxed structure and not DFT's", "program": "UPET 0.3.1; MACE 0.3.16; ASE 3.30", "calculation": "a look by learned potentials", "values": {"volume": 23.62}, "vCPU_hours": 0.35, "longest_run": "The learned potentials MACE-MPA-0, PET-MAD, PET-OMat and PET-OMATPES, relaxation in each (15 atoms): 42 s on 4 vCPUs (AMD EPYC)", "time_is_shared_with": ["PET-MAD", "PET-OMATPES", "MACE-MPA-0"]}, {"method": "PET-OMATPES (a learned potential that was trained on r²SCAN), at its own relaxed structure and not DFT's", "program": "UPET 0.3.1; MACE 0.3.16; ASE 3.30", "calculation": "a look by learned potentials", "values": {"volume": 22.65}, "vCPU_hours": 0.35, "longest_run": "The learned potentials MACE-MPA-0, PET-MAD, PET-OMat and PET-OMATPES, relaxation in each (15 atoms): 42 s on 4 vCPUs (AMD EPYC)", "time_is_shared_with": ["PET-MAD", "PET-OMat", "MACE-MPA-0"]}], "the local density approximation": [{"method": "LDA", "program": "our DFT code", "values": {"volume": 20.28, "a": 4.011, "b": 5.853, "c": 5.184}, "vCPU_hours": 0.022, "longest_run": "Our DFT code, LDA relaxation (6 atoms, 72 k-points, 7 steps): 8 s on 4 vCPUs (AMD EPYC)"}], "GGAs": [{"method": "AM05", "program": "VASP 6.6.1", "values": {"volume": 23.36, "a": 4.239, "b": 6.217, "c": 5.318}}, {"method": "BLYP", "program": "our DFT code", "values": {"volume": 24.5, "a": 4.308, "b": 6.351, "c": 5.373}, "vCPU_hours": 0.039, "longest_run": "Our DFT code, BLYP relaxation (6 atoms, 72 k-points, 6 steps): 11 s on 4 vCPUs (Intel Xeon)"}, {"method": "PBE", "program": "VASP 6.6.1", "values": {"volume": 23.58, "a": 4.255, "b": 6.234, "c": 5.334}}, {"method": "PBE", "program": "our DFT code", "values": {"volume": 23.61, "a": 4.254, "b": 6.235, "c": 5.339}, "vCPU_hours": 0.021, "longest_run": "Our DFT code, PBE relaxation (6 atoms, 72 k-points, 7 steps): 4 s on 4 vCPUs (AMD EPYC)"}, {"method": "PBEsol", "program": "our DFT code", "values": {"volume": 22.17, "a": 4.156, "b": 6.073, "c": 5.271}, "vCPU_hours": 0.024, "longest_run": "Our DFT code, PBEsol single point with band energies (6 atoms, 72 k-points, bands at 111 k-points): 6 s on 4 vCPUs (AMD EPYC)"}, {"method": "PBEsol", "program": "VASP 6.6.1", "values": {"volume": 22.17, "a": 4.157, "b": 6.073, "c": 5.269}}, {"method": "revPBE", "program": "our DFT code", "values": {"volume": 25.65, "a": 4.383, "b": 6.464, "c": 5.433}, "vCPU_hours": 0.037, "longest_run": "Our DFT code, revPBE relaxation (6 atoms, 72 k-points, 6 steps): 9 s on 4 vCPUs (Intel Xeon)"}, {"method": "RPBE", "program": "our DFT code", "values": {"volume": 25.93, "a": 4.402, "b": 6.487, "c": 5.449}, "vCPU_hours": 0.046, "longest_run": "Our DFT code, RPBE relaxation (6 atoms, 72 k-points, 8 steps): 10 s on 4 vCPUs (AMD EPYC)"}], "GGAs with dispersion forces": [{"method": "BEEF-vdW", "program": "VASP 6.6.1", "values": {"volume": 24.09, "a": 4.282, "b": 6.269, "c": 5.383}}, {"method": "optB86b-vdW", "program": "VASP 6.6.1", "values": {"volume": 22.11, "a": 4.142, "b": 6.043, "c": 5.3}}, {"method": "optB88-vdW", "program": "VASP 6.6.1", "values": {"volume": 21.99, "a": 4.133, "b": 6.031, "c": 5.294}}, {"method": "PBE+D3", "program": "our DFT code", "values": {"volume": 22.47, "a": 4.161, "b": 6.108, "c": 5.306}, "vCPU_hours": 0.02, "longest_run": "Our DFT code, PBE+D3 relaxation (6 atoms, 72 k-points, 6 steps): 7 s on 4 vCPUs (AMD EPYC)"}, {"method": "rev-vdW-DF2", "program": "VASP 6.6.1", "values": {"volume": 22.24, "a": 4.156, "b": 6.063, "c": 5.296}}, {"method": "revPBE+D3", "program": "our DFT code", "values": {"volume": 23.34, "a": 4.216, "b": 6.206, "c": 5.352}, "vCPU_hours": 0.029, "longest_run": "Our DFT code, revPBE+D3 relaxation (6 atoms, 72 k-points, 6 steps): 10 s on 4 vCPUs (Intel Xeon)"}, {"method": "rVV10", "program": "VASP 6.6.1", "values": {"volume": 21.81, "a": 4.117, "b": 6.021, "c": 5.28}}, {"method": "vdW-DF-cx", "program": "VASP 6.6.1", "values": {"volume": 22.71, "a": 4.191, "b": 6.112, "c": 5.32}}, {"method": "vdW-DF2", "program": "VASP 6.6.1", "values": {"volume": 22.95, "a": 4.193, "b": 6.152, "c": 5.338}}, {"method": "vdW-DF3-opt2", "program": "VASP 6.6.1", "values": {"volume": 21.86, "a": 4.128, "b": 6.019, "c": 5.279}}], "meta-GGAs": [{"method": "LAK", "program": "VASP 6.6.1", "values": {"volume": 21.74, "a": 4.149, "b": 5.99, "c": 5.248}}, {"method": "MS2", "program": "VASP 6.6.1", "values": {"volume": 22.64, "a": 4.21, "b": 6.097, "c": 5.293}}, {"method": "revTPSS", "program": "VASP 6.6.1", "values": {"volume": 23.43, "a": 4.241, "b": 6.217, "c": 5.333}}, {"method": "r²SCAN", "program": "our DFT code", "values": {"volume": 22.57, "a": 4.199, "b": 6.085, "c": 5.3}, "vCPU_hours": 0.028, "longest_run": "Our DFT code, r²SCAN single point with band energies (6 atoms, 72 k-points, bands at 111 k-points): 6 s on 4 vCPUs (AMD EPYC)"}, {"method": "r²SCAN", "program": "VASP 6.6.1", "values": {"volume": 22.52, "a": 4.208, "b": 6.079, "c": 5.283}}, {"method": "r²SCAN", "program": "ABINIT 10.8.3", "values": {"volume": 22.98, "a": 4.232, "b": 6.142, "c": 5.303}}, {"method": "r²SCAN+D3", "program": "our DFT code", "values": {"volume": 22.05, "a": 4.152, "b": 6.023, "c": 5.289}, "vCPU_hours": 0.043, "longest_run": "Our DFT code, r²SCAN+D3 relaxation (6 atoms, 72 k-points, 7 steps): 13 s on 4 vCPUs (AMD EPYC)"}, {"method": "r²SCAN+D4", "program": "our DFT code", "values": {"volume": 22.48, "a": 4.181, "b": 6.074, "c": 5.31}, "vCPU_hours": 0.042, "longest_run": "Our DFT code, r²SCAN+D4 relaxation (6 atoms, 72 k-points, 6 steps): 12 s on 4 vCPUs (AMD EPYC)"}, {"method": "r²SCAN+rVV10", "program": "our DFT code", "values": {"volume": 21.92, "a": 4.141, "b": 6.009, "c": 5.285}, "vCPU_hours": 0.027, "longest_run": "Our DFT code, r²SCAN+rVV10 single point with band energies (6 atoms, 72 k-points, bands at 111 k-points): 6 s on 4 vCPUs (AMD EPYC)"}, {"method": "r²SCAN-L", "program": "VASP 6.6.1", "values": {"volume": 21.92, "a": 4.162, "b": 6.01, "c": 5.257}}, {"method": "SCAN", "program": "VASP 6.6.1", "values": {"volume": 22.15, "a": 4.176, "b": 6.033, "c": 5.275}}], "hybrid functionals": [{"method": "B3LYP", "program": "our DFT code", "values": {"volume": 23.71, "a": 4.27, "b": 6.255, "c": 5.326}, "vCPU_hours": 0.12, "longest_run": "Our DFT code, B3LYP relaxation (6 atoms, 36 k-points, 6 steps): 12 s on 16 vCPUs (AMD EPYC)"}, {"method": "HSE06", "program": "our DFT code", "values": {"volume": 23.15, "a": 4.236, "b": 6.18, "c": 5.306}, "vCPU_hours": 0.094, "longest_run": "Our DFT code, HSE06 relaxation (6 atoms, 36 k-points, 6 steps): 9 s on 16 vCPUs (AMD EPYC)"}, {"method": "HSE06", "program": "VASP 6.6.1", "values": {"volume": 23.14, "a": 4.241, "b": 6.179, "c": 5.299}}, {"method": "HSE06+D3", "program": "our DFT code", "values": {"volume": 21.77, "a": 4.115, "b": 6.023, "c": 5.269}, "vCPU_hours": 0.35, "longest_run": "Our DFT code, HSE06+D3 relaxation (6 atoms, 36 k-points, 5 steps): 39 s on 16 vCPUs (Intel Xeon)"}, {"method": "HSEsol", "program": "our DFT code", "values": {"volume": 22.07, "a": 4.162, "b": 6.059, "c": 5.251}, "vCPU_hours": 0.2, "longest_run": "Our DFT code, HSEsol relaxation (6 atoms, 36 k-points, 4 steps): 19 s on 16 vCPUs (AMD EPYC)"}, {"method": "PBE0", "program": "our DFT code", "values": {"volume": 23.12, "a": 4.233, "b": 6.177, "c": 5.306}, "vCPU_hours": 0.12, "longest_run": "Our DFT code, PBE0 relaxation (6 atoms, 36 k-points, 6 steps): 13 s on 16 vCPUs (AMD EPYC)"}, {"method": "r²SCAN0", "program": "our DFT code", "values": {"volume": 22.46, "a": 4.2, "b": 6.082, "c": 5.276}, "vCPU_hours": 0.15, "longest_run": "Our DFT code, r²SCAN0 relaxation (6 atoms, 36 k-points, 5 steps): 16 s on 16 vCPUs (Intel Xeon)"}, {"method": "r²SCANh", "program": "our DFT code", "values": {"volume": 22.51, "a": 4.198, "b": 6.078, "c": 5.292}, "vCPU_hours": 0.13, "longest_run": "Our DFT code, r²SCANh relaxation (6 atoms, 36 k-points, 8 steps): 12 s on 16 vCPUs (Intel Xeon)"}]}, "without_a_value": [{"methods": ["OFR2 in VASP"], "why": "Our set-up doesn't run it."}]}